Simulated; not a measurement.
{"formula": "Ag3SnP7", "space_group": "P2_1/m", "property": "vacancy", "of": {"defect": "Ag vacancy", "site": ["Ag", "2e", 0.0745, 0.25, 0.3252], "charge": 0}, "method": {"name": "r²SCAN supercell, relaxed in a fixed cell", "program": "dft", "known_error": "In 25 pure metals the vacancy's energy was 0.3 eV from the measured one on average and up to 1.1 eV off, and five vacancies other than O's in compounds with a gap were 0.2 to 1.1 eV too low; no alloy or metallic compound was checked, and of magnetic compounds only two oxides, whose O vacancies were 0.3 and 0.9 eV too high."}, "notes": ["It is in a supercell of 66 atoms that repeats every 10.5 Å.", "In the compound the chemical potential of Ag is at most its element's, and wherever it is lower, the vacancy costs less by as much.", "This functional tends to spread holes that may really be localised, with a distortion and a deep level, and no starting structure was made to localise a single one.", "Only the neutral defect was calculated, though in a crystal with a gap a charged one may cost less.", "An element's sites are numbered in the order in which the structure lists them.", "The values leave out spin–orbit coupling."], "caution": "Some of these results are doubtful; see the notes after them.", "structure": {"cell": {"a": 6.387, "b": 11.139, "c": 6.539, "beta": 108.28}, "sites": [["Ag", "2e", 0.0745, 0.25, 0.3252], ["Ag", "4f", 0.3084, 0.6033, 0.684], ["Sn", "2e", 0.6922, 0.25, 0.9569], ["P", "2e", 0.2695, 0.25, 0.7257], ["P", "4f", 0.1664, 0.081, 0.8412], ["P", "4f", 0.1958, 0.5901, 0.2833], ["P", "4f", 0.2788, 0.0888, 0.195]], "relaxed_in": "r²SCAN", "starting_structure": "a measured one from the Crystallography Open Database"}, "values": {"formation_energy_with_its_atom_put_in_its_element_eV": 1.0, "the_same_with_no_atom_moved_eV": 1.15, "element_as": "fcc Ag (space group Fm-3m)", "change_of_net_moment_muB": null}, "ground_state": {"method": "r²SCAN", "program": "dft", "energy_above_hull_meV_per_atom": 0, "magnetic_order": "none"}, "notes_on_the_results": {"notes": ["Of the sites that DFT relaxed, the cheapest is Ag1.", "Relaxing moves the nearest atoms: 3 P by 0.11 Å inwards on average; 1 Sn by 0.09 Å inwards; 2 Ag by 0.06 Å outwards.", "It has no moment in this cell, where both spins share an odd number of electrons equally, though a lone vacancy would have at least one unpaired. The crystal's gap in r²SCAN is 0.71 eV, and the vacancy leaves 1.0 holes in the valence band or near it. Electrons or holes crowd the band of so small a cell, and an estimate of that, 0.13 eV, has been taken off the energy. Even so, the vacancy's energy can lie 0.5 eV from a lone one's.", "A learned potential (PET-OMat) gave DFT its first guesses, and found no other low minimum by pushing the atoms around this vacancy. Also relaxed: Ag2, 0.02 eV higher (its largest move is P's 0.12 Å).", "The remaining notes are on the crystal's structure and ground state.", "At its size, the gap in r²SCAN is typically 20 to 40% too narrow, by our tests, and can be under half the real one."]}, "run_times": {"this_property": ["The learned potential PET-OMat, relaxations of a supercell with a vacancy (65 atoms, 2 defect positions): 38 s on 16 vCPUs (Intel Xeon).", "r²SCAN relaxation in a fixed cell, 3 runs (6 k-points, 5 steps): from 18 s to 55 s (both of those: 65 atoms) on 16 vCPUs, summing to 1.7 min.", "r²SCAN single point, 9 runs: from 7 s (22 atoms, 108 k-points) to 61 s (65 atoms, 6 k-points, spin-polarised) on 16 vCPUs, summing to 4.1 min.", "r²SCAN single point (22 atoms, 18 k-points): 9 s on 4 vCPUs (AMD EPYC).", "Together these used 1.7 vCPU-hours.", "Its runs, timed or not, include those on the perfect crystal, but not any shared ones behind its element's energy."]}}